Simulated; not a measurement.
{"formula": "Ru5IrGa6", "space_group": "Immm", "property": "Mössbauer parameters", "of": {"nucleus": "99Ru"}, "method": {"name": "r²SCAN", "program": "dft", "known_error": "In our tests its isomer shifts missed 11 measured ones by 0.06 mm/s on average, of a range of 1.9."}, "notes": ["The parameters are for atoms at rest. Velocities are for the γ ray of 89.4 keV. The coupling is eQVzz, for the excited level's tabulated quadrupole moment Q of +231 mb (Stone, IAEA, INDC(NDS)-0833, 2021). A site's number counts its element's sites in the structure's order.", "The isomer shift is against Ru metal, from the density at the nucleus by a straight line that is fitted to the measured shifts of 11 sites. Four of those are complex ions, which we calculated in salts of our own choice. We haven't compared this nucleus's calculated couplings with measured ones.", "Spin–orbit coupling is left out, which can move the gradients at and beside Ir. In our tests it moved some heavy elements' by next to nothing, and Bi's in Bi₂Se₃ by over half."], "structure": {"cell": {"a": 4.245, "b": 6, "c": 12.735}, "sites": [["Ru", "2a", 0, 0, 0], ["Ru", "4i", 0, 0, 0.3353], ["Ru", "4j", 0.5, 0, 0.1674], ["Ir", "2d", 0.5, 0, 0.5], ["Ga", "4h", 0, 0.2539, 0.5], ["Ga", "8l", 0, 0.248, 0.1678]], "relaxed_in": "r²SCAN", "starting_structure": "a calculated one from the Alexandria database"}, "values": {"sites": {"Ru1": {"isomer_shift_mm_per_s": -0.61, "quadrupole_coupling_mm_per_s": 0.2, "Vzz_1e21_V_per_m2": 2.56, "asymmetry": 0.03, "Vzz_axis": "along b"}, "Ru2": {"isomer_shift_mm_per_s": -0.61, "quadrupole_coupling_mm_per_s": -0.09, "Vzz_1e21_V_per_m2": -1.2, "asymmetry": 0.1, "Vzz_axis": "along b"}, "Ru3": {"isomer_shift_mm_per_s": -0.58, "quadrupole_coupling_mm_per_s": -0.02}}, "mean_isomer_shift_mm_per_s": -0.6}, "ground_state": {"method": "r²SCAN", "program": "dft", "energy_above_hull_meV_per_atom": 5, "magnetic_order": "none"}, "notes_on_the_results": {"notes": ["At Ru1, a coarser mesh of k-points changes the quadrupole coupling by 0.01 mm/s.", "At Ru2, a coarser mesh of k-points changes the quadrupole coupling by 0.01 mm/s.", "At Ru3, a coarser mesh of k-points changes the quadrupole coupling by 0.01 mm/s.", "So its gradient, in 10²¹ V/m², isn't given as a value: Vzz = −0.29 along b and η = 0.72.", "By Löwdin's projections, Ru1's d orbitals hold 7.55 electrons, and dxy + dx²−y² − (dxz + dyz)/2 − dz² is +0.04, with z along the axis of Vzz; Ru2's d orbitals hold 7.54 electrons, and dxy + dx²−y² − (dxz + dyz)/2 − dz² is −0.01, with z along the axis of Vzz; Ru3's d orbitals hold 7.54 electrons, and dxy + dx²−y² − (dxz + dyz)/2 − dz² is 0.00, with z along the axis of Vzz. These counts move charge from anions to cations, so they compare only between sites with like neighbours, and to about 0.03 electron. A positive imbalance makes Vzz more positive, but uneven p orbitals, which aren't counted, often outweigh it."]}, "run_times": {"this_property": ["r²SCAN single point with electric field gradients (12 atoms, 1,125 k-points): 16 s on 16 vCPUs (AMD EPYC).", "r²SCAN single point with electric field gradients (12 atoms, 540 k-points): 31 s on 4 vCPUs (AMD EPYC).", "r²SCAN single point (12 atoms, 540 k-points): 43 s on 4 vCPUs (AMD EPYC).", "Together these used 9.2 vCPU-minutes."]}}